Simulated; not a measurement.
{"formula": "Hf3Sn", "space_group": "I4/mmm", "property": "plasma frequency and Fermi velocity", "method": {"name": "r²SCAN", "program": "The DFT code and BoltzTraP2 26.3.1", "known_error": "In our tests on 28 metals, its plasma frequencies missed the measured ones by 13% in the median and were mostly too high, most of all in the magnets Fe and FeSn, at 1.7 and 2.6 times the measured."}, "notes": ["BoltzTraP2 interpolated the bands from 264 irreducible k-points. The sums over the Fermi surface are at 300 K, without spin–orbit coupling. The plasma frequency is Drude's, unscreened. All electrons are taken to have one mean free path λ, which isn't calculated. Correlations that make electrons heavier are left out."], "values": {"plasma_frequency_eV": 3.93, "rms_fermi_velocity_1e5_m_per_s": 4.93, "resistivity_times_mean_free_path_1e-16_ohm_m2": 16.4, "lowest_plasma_frequency_eV": 3.48, "highest_plasma_frequency_eV": 4.14, "resistivity_times_mean_free_path_along_best_axis_1e-16_ohm_m2": 15.6, "resistivity_times_mean_free_path_along_worst_axis_1e-16_ohm_m2": 18.3}, "structure": {"cell": {"a": 4.302, "c": 9.406}, "sites": [["Hf", "2a", 0, 0, 0], ["Hf", "4d", 0, 0.5, 0.25], ["Sn", "2b", 0, 0, 0.5]], "relaxed_in": "r²SCAN", "starting_structure": "a calculated one from the Materials Project"}, "ground_state": {"method": "r²SCAN", "program": "dft", "energy_above_hull_meV_per_atom": 14, "magnetic_order": "none"}, "notes_on_the_results": {"notes": ["The plasma frequency is 4.14 eV in the ab plane and 3.48 along c, with a root mean square of 3.93. On their own k-mesh, these sums have 0.53 states per eV and atom at the Fermi level.", "The resistivity times λ is 15.6 × 10⁻¹⁶ Ω m² in the ab plane and 18.3 along c, with a harmonic mean of 16.4."]}, "run_times": {"this_property": ["r²SCAN single point with band energies, 2 runs (4 atoms, 600 k-points): 10 s (bands at 89 k-points) and 19 s (bands at 264 k-points) on 4 vCPUs (Intel Xeon).", "r²SCAN single point with band energies (4 atoms, 600 k-points, bands at 320 k-points): 4 s on 16 vCPUs (AMD EPYC).", "BoltzTraP2, band interpolation and Boltzmann transport, 2 runs (4 atoms, 4 bands): 4 s (89 irreducible k-points) and 4 s (264 irreducible k-points) on 4 vCPUs (Intel Xeon).", "Together these used 3.5 vCPU-minutes."]}}